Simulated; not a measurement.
{"formula": "Nb3Mo", "space_group": "P4/mmm", "property": "plasma frequency and Fermi velocity", "method": {"name": "r²SCAN", "program": "The DFT code and BoltzTraP2 26.3.1", "known_error": "In our tests on 28 metals, its plasma frequencies missed the measured ones by 13% in the median and were mostly too high, most of all in the magnets Fe and FeSn, at 1.7 and 2.6 times the measured."}, "notes": ["BoltzTraP2 interpolated the bands from 272 irreducible k-points. The sums over the Fermi surface are at 300 K, without spin–orbit coupling. The plasma frequency is Drude's, unscreened. All electrons are taken to have one mean free path λ, which isn't calculated. Correlations that make electrons heavier are left out."], "structure": {"cell": {"a": 4.609, "c": 3.255}, "sites": [["Nb", "1a", 0, 0, 0], ["Nb", "2e", 0, 0.5, 0.5], ["Mo", "1c", 0.5, 0.5, 0]], "relaxed_in": "r²SCAN", "starting_structure": "a calculated one from the Alexandria database"}, "values": {"plasma_frequency_eV": 8.44, "rms_fermi_velocity_1e5_m_per_s": 6.41, "resistivity_times_mean_free_path_1e-16_ohm_m2": 4.92, "lowest_plasma_frequency_eV": 8.36, "highest_plasma_frequency_eV": 8.61, "resistivity_times_mean_free_path_along_best_axis_1e-16_ohm_m2": 4.85, "resistivity_times_mean_free_path_along_worst_axis_1e-16_ohm_m2": 4.95}, "ground_state": {"method": "r²SCAN", "program": "dft", "energy_above_hull_meV_per_atom": 25, "magnetic_order": "none"}, "notes_on_the_results": {"notes": ["The plasma frequency is 8.36 eV in the ab plane and 8.61 along c, with a root mean square of 8.44. On their own k-mesh, these sums have 1.15 states per eV and atom at the Fermi level.", "The resistivity times λ is 4.95 × 10⁻¹⁶ Ω m² in the ab plane and 4.85 along c, with a harmonic mean of 4.92."]}, "run_times": {"this_property": ["r²SCAN single point with band energies, 3 runs (4 atoms, 648 k-points): from 6 s (bands at 110 k-points) to 8 s (bands at 320 k-points) on 4 vCPUs (AMD EPYC), summing to 21 s.", "BoltzTraP2, band interpolation and Boltzmann transport, 2 runs (4 atoms, 5 bands): 12 s (110 irreducible k-points) and 13 s (272 irreducible k-points) on 4 vCPUs (AMD EPYC).", "Together these used 3.1 vCPU-minutes."]}}